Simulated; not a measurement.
{"formula": "Ba2La2CoTe2O12", "space_group": "R-3", "property": "magnetic ground state among collinear orders", "method": {"name": "r²SCAN+U (U = 2.3 eV on Co)", "program": "dft", "known_error": "On oxides and halides with a U in our tests, it told rightly whether a magnet has a net moment or is an antiferromagnet in 158 of 184, missed measured ordered moments by 0.3 μB on average, and gave an order to 10 of 11 that really have none. Its competing phases and elements may have used one too. Put on one zero, their energies agreed within 0.13 meV per atom in nine of ten, but about one magnetic run in fifty ended in another state."}, "notes": ["The moments are spins alone, and a site's is that within a sphere whose radius is about 0.4 of its atom's shortest bond.", "The values with spin–orbit coupling rest on a further run, with no atom moved and the spins started along c. All the others leave it out.", "In our tests on oxides, the gap in r²SCAN with a U missed measured ones by 0.5 eV on average, and was about as often too wide as too narrow.", "The nearest spins form triangles, whose three spins can't all be opposed. So a non-collinear order, which this search leaves out, may be lower."], "caution": "Some of these results are doubtful; see the notes after them.", "structure": {"cell": {"a": 5.721, "c": 27.725}, "sites": [["Ba", "6c", 0, 0, 0.1367], ["La", "6c", 0, 0, 0.2894], ["Co", "3a", 0, 0, 0], ["Te", "6c", 0, 0, 0.4147], ["O", "18f", -0.0042, 0.4576, 0.8846], ["O", "18f", 0.0289, 0.5768, 0.2958]], "relaxed_in": "r²SCAN+U (U = 2.3 eV on Co)", "starting_structure": "a calculated one from the Open Quantum Materials Database"}, "values": {"magnetic_order": "antiferromagnetic", "kind_of_order_is_decided_in_this_method": true, "net_moment_μB_per_formula_unit": 0.0, "site_moments_μB": {"Co": [2.62, -2.62]}, "with_spin_orbit": {"sizes_of_spin_moments_μB": {"Co": 2.62}}, "without_it_on_the_same_k_points": {"sizes_of_spin_moments_μB": {"Co": 2.62}}, "list_of_orders": [{"order": "the ground state's order (spins opposed in 2/3 of the Co–Co pairs at 5.72 Å and 1/3 at 9.81 Å)", "energy_meV_per_magnetic_atom": -5.6}, {"order": "spins opposed in 2/3 of the Co–Co pairs at 5.72 Å and 2/3 at 9.81 Å", "energy_meV_per_magnetic_atom": -5.6}, {"order": "parallel spins", "energy_meV_per_magnetic_atom": 0}, {"order": "spins opposed in none of the Co–Co pairs at 5.72 Å and all at 9.81 Å", "energy_meV_per_magnetic_atom": 0.0}]}, "measured": ["Measured: saturation moment per atom 0.1105 μB (powder, in a saturating field, 1.3 K, pulsed-field magnetisation)."], "ground_state": {"method": "r²SCAN+U", "program": "dft", "energy_above_hull_meV_per_atom": 0}, "notes_on_the_results": {"notes": ["By their coarse meshes of k-points, the list's energies can be several meV off.", "Spins are opposed in 2/3 of the Co–Co pairs at 5.72 Å. The spins form alternating (101) layers, 4.9 Å apart.", "This is the lowest state found from five collinear starts. The list's distances and energies, per Co, are from rougher runs with fewer k-points, on the structure relaxed from parallel spins. With the full k-points, and relaxed only where that promised a gain, this state lies 5.6 meV per Co below parallel spins. Relaxing this order promised next to no gain, so its structure is the one to which the parallel start relaxed. The list leaves out the state without moments, which lies at +2378.", "The electrons with a U may settle in several states, and this is the lowest that a search found in this cell."]}}